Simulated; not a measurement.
{"formula": "Sr2PtGe2", "space_group": "C2/m", "property": "Bader charges", "method": {"name": "r²SCAN, with Bader's analysis of the density", "program": "our DFT code", "known_error": "In our tests on over 100 crystals, our DFT code's and VASP's mean charges of an element differed by 0.01 e in the median, and by about 0.3 e at most, in perchlorates, where our DFT code's match a calculation with all the electrons."}, "notes": ["Sites are numbered by element in the order of the structure's list, and are given only where an element's atoms differ by 0.05 e or more.", "A Bader charge is not an oxidation state: in a salt it's usually smaller, and in an alloy it also counts how the atoms share the space.", "Our own script averages the atoms' charges, and gives any maximum of the density on a bond between two like atoms of a non-metal or metalloid to those atoms.", "Electrons between the atoms, as in an electride, count as an atom's unless the density has a maximum there.", "The values leave out spin–orbit coupling."], "values": {"mean_charges_e": {"Sr": 1.35, "Pt": -1.35, "Ge": -0.67}, "charges_of_unlike_sites_e": {"Ge1": -0.19, "Ge2": -1.15}, "mean_basin_volumes_Å3": {"Sr": 20.1, "Pt": 28.6, "Ge": 28.3}}, "structure": {"cell": {"a": 11.574, "b": 4.475, "c": 10.966, "beta": 117.9}, "sites": [["Sr", "4i", 0.0014, 0, 0.3332], ["Sr", "4i", 0.1875, 0, 0.1084], ["Pt", "4i", 0.2819, 0, 0.6582], ["Ge", "4i", 0.3209, 0, 0.4393], ["Ge", "4i", 0.492, 0, 0.116]], "relaxed_in": "r²SCAN", "starting_structure": "a calculated one from the Open Quantum Materials Database"}, "ground_state": {"method": "r²SCAN", "program": "our DFT code", "energy_above_hull_meV_per_atom": 80, "magnetic_order": "none"}, "notes_on_the_results": {"notes": ["The remaining notes are on the crystal's structure and ground state.", "Another structure of this formula, one from Alexandria in space group C2/m too but with its atoms arranged differently, lies 28 meV per atom below the crystal."]}, "run_times": {"this_property": ["Our DFT code, r²SCAN single point with Bader charges (10 atoms, 450 k-points): 19 s on 16 vCPUs (AMD EPYC)."]}}